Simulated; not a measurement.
{"material": "amorphous Ti₅₆Ta₄₄ oxide", "family": "optical oxide films and glasses", "design": {"base": "Ta", "second": "Ti", "second_percent": 56, "third": null, "third_percent": 0, "fourth": null, "fourth_percent": 0}, "nominal_atomic_percent": {"O": 68.94, "Ta": 13.66, "Ti": 17.39}, "method": "The learned potential PET-MAD-S 1.6 cooled 6 melts of about 102 atoms (starting temperature 3900 to 4200 K) at 85 to 93 K/ps, with its pressure corrected to DFT's, to 45% of their starting temperature, and then to 300 K in a few ps. r²SCAN+rVV10 then relaxed each glass's atoms and volume at 0 K. Springs kept the hot anions from pairing. So fast a quench leaves more disorder than a real glass has, and the composition may really crystallise or unmix. VASP then calculated the cells in r²SCAN+rVV10 at one k-point, without spin. A cell counts as relaxed if no force is over 0.15 eV/Å. A learned potential proposes how the ions follow a strain or a field, and directions in which it slides are pinned. That can leave one cell's modulus a fifth too high. The moduli are Voigt's averages, an upper bound. Neighbours are counted within 1.32 times the cation's usual distance to its three nearest anions, and their means are over the cations. The mean bond length averages each kind of bond's median. The formation energy is from the elements' crystals and molecules, whose runs had their own cutoff and k-meshes, with no correction. The electrons' responses are plain r²SCAN's. The spectrum is of independent electrons on a finer mesh, with the empty bands raised by HSE06's shift. Tauc's line is fitted where α is 30,000 to 200,000 per cm, and no gap is given where it ends well below the cells' lowest transitions. The index is at 633 nm, from ε∞ in a finite field, with that spectrum's dispersion.", "check_against_measurements": {"summary": "Against measurements on dense films and bulk glasses of oxides and oxynitrides, this method's mean error, and its root-mean-square error in a change, were: density 1% low and 5% (45 cases); Young's modulus 18% low and 21% (29 cases); index 1% high and 3% (34 cases); dielectric constant κ 3% low and 37% (76 cases); Tauc gap 13% low and 23% (31 cases, and 1 with no value). Over amorphous materials of all sorts, they were 1% high and 2% for 50 bond lengths, and 1% high and 13% for 53 coordination numbers. No formation energy or thermal conductivity was compared.", "properties": {"density": {"bar": "met", "least_change_taken_as_resolved": "12%"}, "Young's modulus": {"bar": "missed, with an error in a change of 21% (23% among films), against a bar of 11% and 64% for predicting no change", "least_change_taken_as_resolved": "26%"}, "refractive index": {"bar": "missed, with an error in a change of 4.1% among films, against a bar of 3.5% and 19% for predicting no change", "least_change_taken_as_resolved": "7%"}, "dielectric constant κ": {"bar": "missed, with an error in a change of 37% (45% among films), against a bar of 15% and 90% for predicting no change", "least_change_taken_as_resolved": "57%"}, "Tauc gap": {"bar": "missed, with an error in a change of 23%, against a bar of 9% and 39% for predicting no change", "least_change_taken_as_resolved": "26%"}, "mean bond length": {"bar": "missed, with an error in a change of 2.7% among films, against a bar of 2% and 22% for predicting no change", "least_change_taken_as_resolved": "4%"}, "mean coordination number": {"bar": "missed, with an error in a change of 13% (15% among films), against a bar of 10% and 69% for predicting no change", "least_change_taken_as_resolved": "17%"}}}, "density_g_per_cm3": {"mean": 5.901, "standard_error": 0.062, "cells": 6}, "youngs_modulus_gpa": {"mean": 109.265, "standard_error": 7.418, "cells": 5}, "refractive_index": {"mean": 2.287, "standard_error": 0.017, "cells": 4}, "static_dielectric_constant": {"mean": 25.118, "standard_error": 0.932, "cells": 4}, "tauc_gap_ev": {"mean": 4.189, "standard_error": 0.019, "cells": 4}, "mean_coordination": {"mean": 5.691, "standard_error": 0.044, "cells": 6}, "mean_bond_length_angstrom": {"mean": 1.955, "standard_error": 0.004, "cells": 6}, "formation_energy_ev_per_atom": {"mean": -3.16, "standard_error": 0.006, "cells": 6}, "reuss_lower_bound_on_youngs_modulus_gpa": 98.044, "neighbours": {"O": {"Ta": {"number": 1.177, "median_distance_angstrom": 1.979}, "Ti": {"number": 1.387, "median_distance_angstrom": 1.934}}, "Ta": {"O": {"number": 5.94, "median_distance_angstrom": 1.979}}, "Ti": {"O": {"number": 5.495, "median_distance_angstrom": 1.934}}}, "spectrum": {"note": "Near and below the gap it includes the defect states that so fast a quench leaves.", "photon_energy_ev": [3.2, 3.7, 4.2, 4.7, 5.2, 5.7, 6.2, 6.7, 7.2], "epsilon_2": [0.0, 0.0, 0.053, 1.11, 3.751, 5.65, 6.194, 6.117, 5.908]}, "notes_on_the_results": {"remarks": ["Cell 4 gave no elastic constants. They came out unstable, which this method's noise can cause.", "HSE06's highest filled and lowest empty levels at Γ, which may be a defect's, lie 4.18, 4.11, 4.21, 4.02 eV apart in the cells. It puts the six levels on each side of the gap 1.17 eV further apart, on average, than r²SCAN does.", "Tauc's line is fitted to the cells' mean r²SCAN spectrum of independent electrons, raised by that much, where α is 30,000 to 200,000 cm⁻¹. α first reaches 10,000 cm⁻¹ at 4.30 eV and 100,000 cm⁻¹ at 4.75 eV.", "The cells' own indices are 2.300, 2.322, 2.284, 2.241, and those cells' mean density is 5.917 g/cm³."]}, "run_times": ["melt and quench on the learned potential PET-MAD-S 1.6 (with VASP's single points, to correct its pressure), 6 runs (100 to 103 atoms): 5,602 to 8,747 s each on 4 vCPUs (AMD EPYC).", "r²SCAN+rVV10 relaxation in VASP, 6 runs (100 to 103 atoms): 804 to 8,308 s each on 16 vCPUs (AMD EPYC, Intel Xeon).", "r²SCAN response to a field in VASP, 4 runs (100 to 103 atoms): 965 to 2,512 s each on 16 vCPUs (AMD EPYC, Intel Xeon).", "r²SCAN+rVV10 force constants in VASP, 4 runs (100 to 103 atoms): 525 to 938 s each on 16 vCPUs (AMD EPYC, Intel Xeon).", "r²SCAN+rVV10 elastic constants in VASP, 5 runs (100 to 103 atoms): 975 to 1,702 s each on 16 vCPUs (AMD EPYC).", "HSE06 levels in VASP, 4 runs (100 to 103 atoms): 255 to 347 s each on 16 vCPUs (AMD EPYC).", "r²SCAN optical spectrum in VASP, 4 runs (100 to 103 atoms): 924 to 1,080 s each on 16 vCPUs (AMD EPYC).", "r²SCAN+rVV10 elastic constants in VASP, with no result: 1,097 s on 16 vCPUs (AMD EPYC)."]}